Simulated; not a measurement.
{"formula": "TiPt2Au", "space_group": "P4/mmm", "property": "orbital make-up of the electronic states", "method": {"name": "r²SCAN, with Löwdin's projections of the states", "program": "our DFT code", "known_error": "In our tests on 61 crystals, our DFT code and VASP agreed within 0.05 eV on a centre and 1 point on a share nine times in ten, but another choice of orbitals often changes a share by 10 to 60% of itself, and typically moves a centre by 0.1 eV, or by 0.3 for an early metal's d and 0.7 for a metal's p."}, "notes": ["Our DFT code projects the states on free atoms' orbitals, made orthogonal by Löwdin's method, and our own script averages over energy, so counts and shares are approximate.", "A shell's centre is the mean energy of the middle 80% of its filled states, over all its element's atoms, and its marks are the means around their 10% and 90% points. Its count includes its share of the bonds, so a formally empty shell has one too.", "Energies are from the Fermi level, and states are counted down to −12 eV, or −17 for Ti 3d. A shell may have gaps between its marks, so its centre is a mean and needn't be a level. Weight in a distant band can pull a mark far out, and the centre too.", "Densities of states are of both spins, and are converged to about 5%, except beside narrow peaks and in dips. Those at the Fermi level are averaged over about 0.1 eV, so beside a steep edge they take in its tail.", "The rest of the states lies in shells that aren't named, such as most elements' outer s, or in no orbital, as between the atoms. Most metals' empty p shells aren't projected on, so their neighbours' counts and shares take in part of that weight.", "These states are calculated without spin–orbit coupling, which would split Au 5d and Pt 5d."], "structure": {"cell": {"a": 3.357, "c": 5.66}, "sites": [["Ti", "1a", 0, 0, 0], ["Pt", "2h", 0.5, 0.5, 0.2396], ["Au", "1b", 0, 0, 0.5]], "relaxed_in": "r²SCAN", "starting_structure": "a calculated one from the Alexandria database"}, "values": {"filled_shells": {"Ti 3d": {"electrons_per_atom": 2.7, "centre_eV": -2.94, "lower_mark_eV": -5.8, "upper_mark_eV": -0.7}, "Pt 5d": {"electrons_per_atom": 9.0, "centre_eV": -3.53, "lower_mark_eV": -6.0, "upper_mark_eV": -1.5}, "Au 5d": {"electrons_per_atom": 9.7, "centre_eV": -4.78, "lower_mark_eV": -6.5, "upper_mark_eV": -2.1}}, "states_at_the_fermi_level_per_eV_per_atom": 0.39, "mean_states_per_eV_per_atom_in_ranges_from_the_fermi_level": {"−1.5 to 0 eV": 0.58, "−0.3 to 0 eV": 0.34, "0 to 0.3 eV": 0.5, "0 to 1.5 eV": 0.92}, "shares_at_the_fermi_level_percent": {"Ti 3d": 46, "Pt 5d": 21, "Au 5d": 3, "the rest": 30}, "states_at_the_fermi_level_per_eV_per_atom_of_its_element": {"Ti 3d": 0.72, "Pt 5d": 0.16, "Au 5d": 0.039}}, "ground_state": {"method": "r²SCAN", "program": "our DFT code", "energy_above_hull_meV_per_atom": 65, "magnetic_order": "none"}, "notes_on_the_results": {"notes": ["Within 1.5 eV of the Fermi level the density of states, per eV and atom and averaged over about 0.1 eV, is highest (1.62) at +1.05 eV. Within 1.5 eV of the Fermi level it is lowest (0.26) at −0.65 eV."]}, "run_times": {"this_property": ["Our DFT code, r²SCAN single point with density of states (4 atoms, 847 k-points, 4,800-point k-mesh for the density of states): 37 s on 4 vCPUs (Intel Xeon)."]}}